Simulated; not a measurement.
{"formula": "KBeGaCl4", "space_group": "P2_1/m", "property": "spin–orbit splittings at the band edges", "method": {"name": "r²SCAN with spin–orbit coupling", "program": "dft", "known_error": "In our tests on 11 semiconductors with no atom heavier than tellurium, r²SCAN's split-off energies were typically 5% under the measured ones (in Carrier and Wei, arXiv:cond-mat/0403409), while its gaps are usually too narrow, and its spin splittings have had only one test against measurement (Sakano et al., arXiv:1205.3005)."}, "notes": ["The bands, and so the gap, were made self-consistent with spin–orbit coupling, with no atom moved.", "The crystal has an inversion, which with time reversal keeps every level twofold, so no band's spins are split.", "Coordinates of k are in the reciprocal axes of the conventional cell.", "The remaining notes are on the crystal's structure and ground state.", "The gap of a halide in r²SCAN+rVV10 is typically 25 to 35% too narrow, by our tests."], "structure": {"cell": {"a": 6.352, "b": 6.608, "c": 8.642, "beta": 108.43}, "sites": [["K", "2e", 0.2078, 0.25, 0.0259], ["Be", "2e", 0.8164, 0.25, 0.2281], ["Ga", "2e", 0.2858, 0.25, 0.5584], ["Cl", "2e", 0.5904, 0.25, 0.3463], ["Cl", "2e", 0.6783, 0.25, 0.982], ["Cl", "4f", -0.0227, 0.5074, 0.7055]], "relaxed_in": "r²SCAN+rVV10", "starting_structure": "a calculated one from the Alexandria database"}, "values": {"r²SCAN_gap_without_the_coupling_eV": 4.61, "r²SCAN_gap_with_the_coupling_eV": 4.6, "valence_top_at": "near k = (0, 0.48, 0.5)", "conduction_bottom_at": "zone-boundary point k = (0, 0, 0.5)", "valence_spin_splitting_meV": 0, "valence_spin_splitting_coefficient_α_eV_Å": 0, "conduction_spin_splitting_meV": 0, "conduction_spin_splitting_coefficient_α_eV_Å": 0}, "ground_state": {"method": "r²SCAN+rVV10", "program": "dft", "energy_above_hull_meV_per_atom": 65, "magnetic_order": "none"}, "notes_on_the_results": {"notes": ["Without the coupling, neither edge is a threefold level that lies clear of the other bands, so no split-off energy is given."]}, "run_times": {"this_property": ["r²SCAN single point (14 atoms, 30 k-points): 10 s on 4 vCPUs (Intel Xeon).", "r²SCAN single point (14 atoms, 120 k-points): 7 s on 16 vCPUs (Intel Xeon).", "r²SCAN single point with band energies, 2 runs (14 atoms, 30 k-points): 5 s (bands at 63 k-points) and 19 s (bands at 77 k-points) on 16 vCPUs.", "r²SCAN+SOC single point with band energies (14 atoms, 30 k-points, with a search for the band edges over many further k-points): 16 s on 16 vCPUs (Intel Xeon).", "Together these used 13 vCPU-minutes."]}}